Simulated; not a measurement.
{"formula": "MgTiTeO6", "space_group": "P-31c", "property": "lattice thermal conductivity", "of": {"temperature_K": 300}, "method": {"name": "the phonons' Boltzmann equation with three-phonon, four-phonon and isotope scattering, and wave-like tunnelling between branches, on forces from r²SCAN", "program": "The DFT code, phono3py 4.13 and FourPhonon 1.3, with our own scripts for the force constants", "known_error": "In our test of r²SCAN near 300 K on 44 crystals that are bonded in three dimensions, it lay typically 13% above single crystals' measured values and 50% above polycrystals', and one in ten was off by a factor of 2."}, "notes": ["The crystal is taken as perfectly ordered, and any mixing of its elements on one kind of site, as in a solid solution, would usually lower the conductivity, and greatly if their masses differ widely.", "The conductivity is a mean over directions, for the perfect lattice as it is at 0 K, whether or not that survives to this temperature.", "The force constants were fitted to the forces in 78 randomly displaced supercells, with Born charges found by perturbation theory with r²SCAN.", "The strongest bonds set the cubic forces' share, which says little of a loosely held atom.", "The carriers' medians are weighted by the heat that each mode carries, and that of the free path needn't be the product of the other two. These medians follow whichever modes still carry the heat, so more scattering can raise them.", "Branches are counted from the lowest at each wavevector.", "The phonons' mesh has 405 wavevectors, and a listed mode's share of the heat is that of all its equivalent wavevectors together. The modes nearest Γ also stand for the longer waves that the mesh misses, so their shares, and those of the lowest frequencies, depend on the mesh.", "Tunnelling between branches is in the conductivity, and is left out of the shares of the heat and of the medians.", "Wavevectors q are in the reciprocal axes of the conventional cell.", "The values leave out spin–orbit coupling.", "The remaining notes are on the crystal's structure and ground state.", "In a wide-gap oxide of Ti, V, Nb, Ta, Mo or W, the gap in r²SCAN is typically 0 to 15% below the measured edge of absorption, by our tests."], "caution": "The crystal's structure or ground state is in some doubt; see the notes after the results.", "values": {"conductivity_W_per_m_K": 7.2, "conductivity_by_axis_W_per_m_K": {"a": 8.1, "b": 8.1, "c": 5.2}, "isotopically_pure_conductivity_W_per_m_K": 7.3, "conductivity_in_100_nm_grains_W_per_m_K": 4.9, "conductivity_by_axis_within_one_100_nm_grain_W_per_m_K": {"a": 5.6, "b": 5.6, "c": 3.5}, "frequency_below_which_heat_is_carried_in_100_nm_grains_cm-1": {"50%": 92, "90%": 262}, "percent_of_heat_by_the_lowest_three_branches_in_100_nm_grains": 53, "lattice_thermal_diffusivity_mm2_per_s": 2.7, "isochoric_heat_capacity_MJ_per_m3_K": 2.67, "heat_carriers": {"median_free_path_nm": 36, "median_speed_km_per_s": 3.5, "median_lifetime_ps": 9.9, "percent_of_heat_capacity_that_carries_half_the_heat": 0.97}, "frequency_below_which_heat_is_carried_cm-1": {"50%": 75, "90%": 179}, "percent_of_heat_by_frequency_cm-1": {"0 to 50": 17, "50 to 100": 50, "100 to 150": 12, "150 to 200": 12, "200 to 250": 1, "250 to 300": 3, "over 300": 5}, "percent_of_heat_by_branch": {"1": 14, "2": 28, "3": 22, "4": 7, "5": 5, "6": 1, "7 to 54": 23}, "modes_that_carry_the_most_heat": [{"branch": 3, "at": "q = (1/9, 0, 0)", "equivalent_wavevectors": 6, "frequency_cm-1": 64, "speed_km_per_s": 7.4, "lifetime_ps": 22, "percent_of_heat": 9.9}, {"branch": 3, "at": "q = (1/9, 0, 1/5)", "equivalent_wavevectors": 12, "frequency_cm-1": 72, "speed_km_per_s": 6.4, "lifetime_ps": 12, "percent_of_heat": 6.7}, {"branch": 2, "at": "q = (1/9, 0, 1/5)", "equivalent_wavevectors": 12, "frequency_cm-1": 42, "speed_km_per_s": 3.7, "lifetime_ps": 28, "percent_of_heat": 5.5}, {"branch": 2, "at": "q = (1/9, 0, 0)", "equivalent_wavevectors": 6, "frequency_cm-1": 33, "speed_km_per_s": 3.8, "lifetime_ps": 42, "percent_of_heat": 5.0}, {"branch": 2, "at": "q = (1/9, 0, 2/5)", "equivalent_wavevectors": 12, "frequency_cm-1": 63, "speed_km_per_s": 3.6, "lifetime_ps": 29, "percent_of_heat": 4.1}, {"branch": 3, "at": "q = (0, 0, 1/5)", "equivalent_wavevectors": 2, "frequency_cm-1": 42, "speed_km_per_s": 5.5, "lifetime_ps": 34, "percent_of_heat": 2.7}, {"branch": 1, "at": "q = (1/9, 0, 1/5)", "equivalent_wavevectors": 12, "frequency_cm-1": 41, "speed_km_per_s": 3.5, "lifetime_ps": 12, "percent_of_heat": 2.2}, {"branch": 2, "at": "q = (2/9, −1/9, 1/5)", "equivalent_wavevectors": 6, "frequency_cm-1": 62, "speed_km_per_s": 3.4, "lifetime_ps": 28, "percent_of_heat": 1.8}], "heat_capacity_weighted_anharmonic_linewidth_percent_of_frequency": 2.1, "cubic_forces_at_classical_thermal_displacements_percent_of_harmonic": 13, "four_phonon_percent_of_heat_carrying_phonons_scattering": 6, "tunnelling_percent_of_conductivity": 6}, "structure": {"cell": {"a": 5.071, "c": 9.041}, "sites": [["Mg", "2b", 0, 0, 0], ["Ti", "2c", "1/3", "2/3", 0.25], ["Te", "2d", "2/3", "1/3", 0.25], ["O", "12i", 0.0061, 0.3578, 0.6343]], "relaxed_in": "r²SCAN", "starting_structure": "a calculated one from the Alexandria database"}, "ground_state": {"method": "r²SCAN", "program": "dft", "energy_above_hull_meV_per_atom": 54, "magnetic_order": "none"}, "notes_on_the_results": {"notes": ["The conductivity would be 6% higher without four-phonon scattering, and 1% lower in the relaxation-time approximation.", "Our own correction for the longest sound waves, which phono3py's mesh samples poorly, gives 14% of the conductivity.", "The grains' walls are taken to scatter every phonon. The conductivity in grains includes 0.40 W/(m K) of tunnelling, which was calculated again with the walls' scattering added to the modes' widths. The values by axis within one grain include tunnelling.", "Tunnelling isn't calculated again for the mean values without four-phonon scattering and with one isotope of each element, but is held at 0.40 W/(m K).", "By the fitted force constants, the lowest optical mode at Γ is 86 cm⁻¹, moving the atoms mostly perpendicular to c, with 50% of its kinetic energy on Te, 32% on O and 18% on Ti; and the lowest mode of the waves that double the cell, at A, is 58 cm⁻¹, moving the atoms mostly perpendicular to c, with 46% of its kinetic energy on Te, 32% on O and 17% on Ti. A mode can be low because its atoms are heavy, so these shares needn't show which atom is held most loosely.", "A separate calculation of its harmonic spectrum, by frozen waves, found no imaginary mode at its own wavevectors.", "The remaining notes are on the crystal's structure and ground state.", "The crystal lies 54 meV per atom above another structure of this formula, one from our own calculations in space group P4_2nm."]}, "run_times": {"this_property": ["Drawing of randomly displaced supercells: 2 s on 4 vCPUs (AMD EPYC).", "r²SCAN single point, 66 runs: from 8 s (90 atoms, 4 k-points) to 17 s (90 atoms, 6 k-points) on 16 vCPUs, summing to 13 min.", "r²SCAN single point, 16 runs (54 atoms): from 17 s (6 k-points) to 26 s (2×2×2 k-mesh) on 4 vCPUs (AMD EPYC), summing to 5.7 min.", "r²SCAN DFPT permittivity and Born charges with their ground state (18 atoms, 48 k-points, further k-points of its own for the field's response): 19 s on 16 vCPUs (AMD EPYC).", "phono3py and FourPhonon, phonon Boltzmann transport with three-phonon scattering and randomly sampled four-phonon processes, after a fit of force constants to given forces (18 atoms, 405 three-phonon q-points): 4.5 min on 16 vCPUs (AMD EPYC).", "Together these used 5.1 vCPU-hours."]}}